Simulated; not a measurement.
{"material": "amorphous Sr₀.₈Al₀.₂O₁.₁ on 4H-SiC", "family": "amorphous insulators on GaN and silicon carbide", "design": {"channel": "4H-SiC", "host": "Sr", "guest": "Al", "share": 0.2, "nitrogen": 0}, "what": "one cell of amorphous Sr₀.₈Al₀.₂O₁.₁", "formula": "Al10Sr40O55", "method": "Quenched from the melt with the learned potential PET-MAD, which also gave the vibrations, and relaxed with its cell in r²SCAN (our DFT code). The gap with vibrations is from one snapshot, so its difference from the gap at rest is noisy. A gap is at Γ. It passes over one filled level for every 20 anions, and up to as many empty ones that are spread over fewer than ten atoms. Our DFT code is version 0.2.0, and VASP is version 6.6.1, in our patched build r10. PET-MAD gives forces in two ways, as the gradient of its energy and by a quicker direct prediction, which needn't agree with it. This cell was quenched with the gradient, and the glasses in the method's own check against measurements with the direct forces. The optical permittivity is from r²SCAN in VASP.", "check_against_measurements": {"summary": "Barriers for holes were compared with 18 photoemission values from three groups, mostly of simple oxides on GaN. A change of insulator within one group's values was 0.63 eV off, against 1.03 eV for predicting no change, but among the metal oxides alone it was hardly better than predicting no change. Barriers for electrons failed the same check (1.6 eV off, no better than no change), and oxynitrides, the interface's own dipole and the other properties are unchecked.", "properties": {"barrier for holes": {"bar": "missed, with an error in a change of 0.63 eV, where 0.5 was allowed and predicting no change gives 1.03", "least_change_taken_as_resolved": "0.65 eV"}}, "failed": {"barrier for electrons": "an error in a change of 1.63 eV, against a bar of 0.50 and 1.60 for predicting no change"}}, "known_limit": "Against 12 measured cases on GaN and SiC, ten of this method's conduction edges were within about 0.8 eV, as often high as low. MgO's was about 3 eV too low, and that of an oxide of Al and Ti 1.5 eV too high. So a change in the barrier for electrons between insulators was no better than predicting none.", "caveats": ["By our own rule, a cell is partly crystallised if its cations' strongest Bragg peak is over half a perfect crystal's. Glassy ones have 0.15 to 0.4 of it, and some lie between.", "The hybrid's gaps of these glasses can miss those of real films by about 2 eV either way. Silica's is 9.9 eV against a measured 8.9 (Afanas'ev and Stesmans, 2000), and MgO's barriers on GaN are 2.3 eV for holes and 0.1 for electrons, against a measured 1.2 and 2.8 (Supardan and colleagues, 2019)."], "quench_ps": 13.8, "partly_crystallised": false, "density_g_cm3": 4.257, "optical_permittivity_zz": 3.203, "gap_ev": {"r2scan": 3.134, "hse06": 4.059, "dielectric_dependent_pbe0": 5.317, "dielectric_dependent_pbe0_with_vibrations": 4.997}, "cations": {"Al": {"anions_around": 4.0, "median_bond_angstrom": 1.779}, "Sr": {"anions_around": 5.65, "median_bond_angstrom": 2.55}}, "largest_force_left_ev_angstrom": 0.049, "structure_from_learned_potential": {"lattice_angstrom": [[12.336, 0.0, 0.0], [0.0, 12.336, 0.0], [0.0, 0.0, 12.336]], "sites_fractional": [["O", 0.2244, 0.4615, 0.1617], ["Sr", 0.212, 0.8615, 0.4359], ["O", 0.395, 0.4465, 0.9767], ["Sr", 0.6158, 0.0158, 0.7363], ["O", 0.8317, 0.3755, 0.2794], ["O", 0.273, 0.0781, 0.8737], ["Sr", 0.5967, 0.7314, 0.719], ["Sr", 0.6435, 0.3106, 0.6611], ["Sr", 0.7056, 0.7632, 0.2575], ["Sr", 0.1245, 0.2473, 0.8787], ["Al", 0.7134, 0.1036, 0.5122], ["Al", 0.2933, 0.7507, 0.986], ["Sr", 0.0793, 0.1034, 0.4045], ["O", 0.0687, 0.5326, 0.4213], ["O", 0.2842, 0.0805, 0.4859], ["Sr", 0.5555, 0.0601, 0.2312], ["Sr", 0.0623, 0.9252, 0.1602], ["O", 0.4587, 0.8935, 0.6964], ["O", 0.9209, 0.5687, 0.1909], ["Sr", 0.254, 0.5872, 0.3867], ["O", 0.6464, 0.9796, 0.5335], ["O", 0.3026, 0.4364, 0.5165], ["Sr", 0.1323, 0.6307, 0.1251], ["Al", 0.1087, 0.5878, 0.8669], ["Sr", 0.821, 0.3634, 0.4738], ["O", 0.1629, 0.59, 0.7346], ["O", 0.6846, 0.625, 0.8646], ["Sr", 0.9264, 0.158, 0.6758], ["O", 0.1104, 0.2878, 0.3829], ["Sr", 0.4795, 0.5529, 0.511], ["Sr", 0.3665, 0.2602, 0.557], ["Sr", 0.8262, 0.4966, 0.7487], ["O", 0.938, 0.8607, 0.7072], ["Sr", 0.0327, 0.4137, 0.2653], ["O", 0.2208, 0.2694, 0.7], ["O", 0.6712, 0.8725, 0.8543], ["O", 0.9989, 0.105, 0.842], ["O", 0.8329, 0.1325, 0.015], ["Sr", 0.5788, 0.7542, 0.9834], ["Sr", 0.5411, 0.4899, 0.8432], ["Sr", 0.3514, 0.8504, 0.1998], ["O", 0.94, 0.9276, 0.9845], ["Sr", 0.5959, 0.3367, 0.3011], ["Sr", 0.4276, 0.9552, 0.9037], ["O", 0.9644, 0.6046, 0.8593], ["Sr", 0.6774, 0.2363, 0.9659], ["O", 0.6804, 0.5341, 0.1773], ["Al", 0.843, 0.9784, 0.3315], ["O", 0.2249, 0.0171, 0.2721], ["O", 0.0713, 0.0969, 0.0505], ["Al", 0.8005, 0.514, 0.2538], ["O", 0.7348, 0.9919, 0.2398], ["O", 0.7548, 0.761, 0.0724], ["Sr", 0.9751, 0.6935, 0.362], ["O", 0.4025, 0.1826, 0.3064], ["O", 0.6276, 0.7091, 0.5036], ["O", 0.8365, 0.0625, 0.4498], ["O", 0.8447, 0.8397, 0.3614], ["O", 0.8226, 0.6527, 0.6061], ["O", 0.2546, 0.8858, 0.0306], ["Sr", 0.0141, 0.6694, 0.6422], ["O", 0.6405, 0.2227, 0.158], ["O", 0.0394, 0.8157, 0.514], ["O", 0.3397, 0.7253, 0.4883], ["Sr", 0.8516, 0.7919, 0.8675], ["O", 0.4257, 0.9544, 0.3472], ["Sr", 0.3182, 0.7429, 0.7051], ["Sr", 0.4602, 0.5356, 0.1437], ["Sr", 0.1074, 0.386, 0.553], ["Sr", 0.2539, 0.099, 0.082], ["O", 0.1698, 0.8764, 0.695], ["O", 0.1481, 0.7569, 0.2738], ["Al", 0.9537, 0.072, 0.9728], ["Sr", 0.2387, 0.0626, 0.6759], ["O", 0.5201, 0.9096, 0.0972], ["Al", 0.2607, 0.4187, 0.0256], ["O", 0.739, 0.1431, 0.6489], ["Al", 0.7288, 0.607, 0.5087], ["O", 0.4414, 0.4685, 0.3188], ["O", 0.7009, 0.3779, 0.8352], ["O", 0.1645, 0.701, 0.9411], ["Al", 0.0468, 0.9056, 0.6272], ["Sr", 0.4938, 0.8665, 0.5038], ["O", 0.5445, 0.1198, 0.8879], ["Sr", 0.8269, 0.1831, 0.2029], ["O", 0.1579, 0.4696, 0.9353], ["Sr", 0.2929, 0.3388, 0.3059], ["O", 0.3357, 0.6807, 0.1041], ["O", 0.0581, 0.0413, 0.5898], ["Sr", 0.3058, 0.4593, 0.7253], ["O", 0.4628, 0.3305, 0.7109], ["Sr", 0.8038, 0.5824, 0.0206], ["O", 0.6773, 0.479, 0.5506], ["O", 0.3969, 0.7574, 0.892], ["O", 0.9251, 0.357, 0.6339], ["Sr", 0.8063, 0.8558, 0.55], ["Sr", 0.7321, 0.957, 0.04], ["Al", 0.3361, 0.0654, 0.3546], ["O", 0.7885, 0.5856, 0.3785], ["O", 0.4566, 0.5941, 0.7008], ["O", 0.6638, 0.2259, 0.4532], ["Sr", 0.3959, 0.2379, 0.8715], ["O", 0.2566, 0.2778, 0.02], ["O", 0.9563, 0.0344, 0.2689], ["Sr", 0.1202, 0.928, 0.8819]]}, "structure_after_r2scan": {"lattice_angstrom": [[12.082, 0.692, -0.045], [0.692, 12.334, -0.229], [-0.045, -0.229, 12.229]], "sites_fractional": [["O", 0.2349, 0.4749, 0.1705], ["Sr", 0.1932, 0.8439, 0.4332], ["O", 0.392, 0.425, 0.9718], ["Sr", 0.6045, 0.0618, 0.7431], ["O", 0.8221, 0.392, 0.28], ["O", 0.2699, 0.0786, 0.8922], ["Sr", 0.5854, 0.7586, 0.7358], ["Sr", 0.6156, 0.3448, 0.6632], ["Sr", 0.6787, 0.8233, 0.2506], ["Sr", 0.1245, 0.2603, 0.8762], ["Al", 0.6874, 0.1288, 0.5118], ["Al", 0.3206, 0.7349, 0.9663], ["Sr", 0.095, 0.0927, 0.4073], ["O", 0.0649, 0.5337, 0.4365], ["O", 0.3086, 0.0339, 0.4796], ["Sr", 0.5433, 0.0928, 0.1922], ["Sr", 0.0665, 0.9122, 0.1606], ["O", 0.4511, 0.9432, 0.7064], ["O", 0.9269, 0.5647, 0.1889], ["Sr", 0.2523, 0.5671, 0.3764], ["O", 0.633, 0.0075, 0.5411], ["O", 0.303, 0.3739, 0.4769], ["Sr", 0.1104, 0.6247, 0.1075], ["Al", 0.122, 0.5753, 0.8578], ["Sr", 0.8426, 0.3207, 0.482], ["O", 0.175, 0.5516, 0.7246], ["O", 0.6926, 0.6361, 0.8574], ["Sr", 0.9244, 0.146, 0.6925], ["O", 0.0213, 0.2716, 0.395], ["Sr", 0.4908, 0.5789, 0.5032], ["Sr", 0.411, 0.2007, 0.5184], ["Sr", 0.8138, 0.5016, 0.7421], ["O", 0.9241, 0.9109, 0.7121], ["Sr", 0.0371, 0.4145, 0.2788], ["O", 0.2102, 0.2527, 0.7002], ["O", 0.6728, 0.8905, 0.8407], ["O", 0.0044, 0.1236, 0.8675], ["O", 0.8192, 0.1541, 0.0317], ["Sr", 0.599, 0.7397, 0.0064], ["Sr", 0.52, 0.5312, 0.8681], ["Sr", 0.3741, 0.8255, 0.1895], ["O", 0.9501, 0.944, 0.9865], ["Sr", 0.6248, 0.3733, 0.3358], ["Sr", 0.4385, 0.9504, 0.911], ["O", 0.9759, 0.6153, 0.8563], ["Sr", 0.6585, 0.2747, 0.9959], ["O", 0.6865, 0.5544, 0.1454], ["Al", 0.8287, 0.9958, 0.337], ["O", 0.231, 0.9693, 0.2716], ["O", 0.0445, 0.1141, 0.0994], ["Al", 0.7954, 0.5314, 0.2437], ["O", 0.7332, 0.0163, 0.2271], ["O", 0.7796, 0.7767, 0.066], ["Sr", 0.9557, 0.7037, 0.357], ["O", 0.3602, 0.1443, 0.2798], ["O", 0.6187, 0.7216, 0.5295], ["O", 0.8039, 0.1162, 0.4237], ["O", 0.8163, 0.8649, 0.3795], ["O", 0.8297, 0.6526, 0.5991], ["O", 0.2661, 0.8661, 0.0234], ["Sr", 0.0245, 0.6319, 0.6127], ["O", 0.5484, 0.2974, 0.1757], ["O", 0.028, 0.8021, 0.5254], ["O", 0.3258, 0.7089, 0.4988], ["Sr", 0.8642, 0.8062, 0.8626], ["O", 0.4662, 0.9311, 0.3253], ["Sr", 0.2993, 0.7023, 0.7015], ["Sr", 0.491, 0.5045, 0.1385], ["Sr", 0.1081, 0.3569, 0.5544], ["Sr", 0.2407, 0.1, 0.0992], ["O", 0.1695, 0.8646, 0.7027], ["O", 0.1361, 0.7353, 0.2675], ["Al", 0.9495, 0.0896, 0.9912], ["Sr", 0.2596, 0.0493, 0.6811], ["O", 0.5316, 0.9063, 0.0963], ["Al", 0.2614, 0.4155, 0.0341], ["O", 0.735, 0.1762, 0.6398], ["Al", 0.7315, 0.6162, 0.5016], ["O", 0.4537, 0.4985, 0.3259], ["O", 0.676, 0.3936, 0.844], ["O", 0.1979, 0.6786, 0.9224], ["Al", 0.0438, 0.9017, 0.632], ["Sr", 0.4868, 0.8912, 0.5159], ["O", 0.5567, 0.1165, 0.9534], ["Sr", 0.8815, 0.1852, 0.219], ["O", 0.1469, 0.467, 0.9503], ["Sr", 0.3593, 0.3331, 0.2709], ["O", 0.41, 0.6705, 0.0652], ["O", 0.0666, 0.0296, 0.5825], ["Sr", 0.3231, 0.4047, 0.6841], ["O", 0.4688, 0.242, 0.7062], ["Sr", 0.8301, 0.5905, 0.0088], ["O", 0.6928, 0.4838, 0.5264], ["O", 0.42, 0.7448, 0.8614], ["O", 0.9318, 0.3492, 0.6499], ["Sr", 0.7935, 0.8589, 0.5691], ["Sr", 0.7268, 0.9772, 0.0232], ["Al", 0.3442, 0.0222, 0.3403], ["O", 0.7697, 0.6203, 0.361], ["O", 0.4585, 0.5347, 0.6875], ["O", 0.5941, 0.239, 0.4646], ["Sr", 0.3977, 0.2284, 0.8922], ["O", 0.253, 0.2767, 0.0442], ["O", 0.9645, 0.0084, 0.2967], ["Sr", 0.1283, 0.9388, 0.8822]]}, "run_times": ["r²SCAN and HSE06 on the channel's crystal in our DFT code (8 atoms): 8 s on 16 vCPUs (Intel Xeon).", "melt and quench of the insulator on the channel with PET-MAD, 10 runs (285 atoms): 1,040 to 2,829 s each on 16 vCPUs (AMD EPYC).", "r²SCAN relaxation of the stack in our DFT code, 10 runs (381 atoms): 298 to 1,256 s each on 16 vCPUs (Intel Xeon).", "melt, quench and vibrations of the glass with PET-MAD, on its energy's gradient, 6 runs (105 atoms): 1,636 to 2,085 s each on 4 vCPUs (Intel Xeon).", "r²SCAN relaxation of the glass in our DFT code, 6 runs (105 atoms): 107 to 632 s each on 16 vCPUs (AMD EPYC, Intel Xeon).", "levels of the glass in our DFT code, once with HSE06 and twice with dielectric-dependent PBE0, 6 runs (105 atoms): 233 to 702 s each on 16 vCPUs (AMD EPYC, Intel Xeon)."]}